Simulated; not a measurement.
{"formula": "Ti5NbPt2", "space_group": "P-4m2", "property": "relaxed structure and formation energy", "method": {"name": "r²SCAN", "program": "dft", "known_error": "On alloys and other crystals with few anions or none in our tests, it missed measured formation enthalpies by 0.05 eV per atom and volumes by 1.5% on average. Its competing phases and elements may have used one too. Put on one zero, their energies agreed within 0.13 meV per atom in nine of ten, but about one magnetic run in fifty ended in another state."}, "notes": ["A learned potential took the relaxation's first steps, and DFT finished it. No distortion of lower symmetry was looked for, except any that an order of spins or orbitals brings, so the crystal may be unstable against one.", "The values with spin–orbit coupling rest on a further run, with no atom moved and the spins started along c. All the others leave it out.", "The hull is built from a list of measured and predicted phases of these elements, in the same method. Most of those were relaxed by a learned potential and then loosely by DFT, which in a few left the potential's cell as it was.", "In our tests the cohesive energies of 22 transition metals missed by 0.4 eV per atom on average, and a compound carries its elements' errors in proportion.", "The states at the Fermi level are averaged over about 0.1 eV.", "A label such as Ti1 counts that element's sites, in the structure's order.", "The formation energy is relative to ω-Ti (lower in r²SCAN than its usual form), bcc Nb and fcc Pt.", "Our list of phases has no other structure of this formula, so none was compared."], "caution": "Some of these results are doubtful; see the notes after them.", "structure": {"cell": {"a": 5.087, "c": 4.991}, "sites": [["Ti", "1a", 0, 0, 0], ["Ti", "4k", 0.2508, 0.5, 0.2463], ["Nb", "1d", 0, 0, 0.5], ["Pt", "2g", 0, 0.5, 0.7491]], "relaxed_in": "r²SCAN", "before_relaxation": {"source": "a calculated one from the Open Quantum Materials Database", "space_group": "P-4m2", "cell": {"a": 5.043, "c": 5.05}, "sites": [["Ti", "1a", 0, 0, 0], ["Ti", "4k", 0.2498, 0.5, 0.2477], ["Nb", "1d", 0, 0, 0.5], ["Pt", "2g", 0, 0.5, 0.7512]]}}, "values": {"formation_energy_eV_per_atom": -0.676, "energy_above_hull_meV_per_atom": 0, "cohesive_energy_eV_per_atom": 5.83, "band_gap_eV": 0.0, "states_at_fermi_level_per_eV_per_atom": 0.67, "unenhanced_sommerfeld_coefficient_mJ_per_K2_per_mol_of_atoms": 1.58, "density_g_per_cm3": 9.29, "volume_Å3_per_atom": 16.14, "magnetic_order": "antiferromagnetic", "kind_of_order_is_decided_in_this_method": true, "net_moment_μB_per_formula_unit": 0.0, "formation_energy_with_spin_orbit_eV_per_atom": -0.684, "band_gap_with_spin_orbit_eV": 0.0, "states_at_fermi_level_with_spin_orbit_per_eV_per_atom": 0.68, "dimensions_of_bonding": 3, "is_polar": false, "nearest_neighbours_Å": {"Ti–Nb": 2.5, "Ti–Ti": 2.54, "Ti–Pt": 2.79}, "neighbours": {"Ti1": "2 Nb at 2.50 Å (180° apart), 4 Pt at 2.84 Å and 8 Ti at 3.10 Å", "Ti2": "8 Ti (2 at 2.54 to 2.55 and 6 at 3.04 to 3.10 Å), 4 Pt (1 at 2.79, 1 at 2.81 and 2 at 2.84 Å) and 2 Nb at 3.11 Å", "Nb": "10 Ti (2 at 2.50 and 8 at 3.11 Å, the nearest two 180° apart) and 4 Pt at 2.83 Å", "Pt": "10 Ti (2 at 2.79, 2 at 2.81 and 6 at 2.84 Å) and 2 Nb at 2.83 Å [icosahedron]"}, "lowest_mixture_of_other_formulas": [{"formula": "Ti3Pt", "space_group": "Pm-3n", "share_of_atoms": 0.5, "formation_energy_eV_per_atom": -0.694, "structure_is_from": "the Materials Project"}, {"formula": "Ti2NbPt", "space_group": "Ama2", "share_of_atoms": 0.5, "formation_energy_eV_per_atom": -0.653, "structure_is_from": "OQMD"}], "energy_above_that_mixture_meV_per_atom": -2}, "notes_on_the_results": {"notes": ["The relaxed crystal is itself among the listed phases, one from OQMD.", "DFT often gives a metal weak moments that the real one lacks, so this one's may not be real."]}, "run_times": {"relaxation_and_ground_state": ["The learned potential PET-MAD, first guess at the structure, which DFT may not use (8 atoms): 16 s on 4 vCPUs (AMD EPYC).", "r²SCAN single point, 13 runs: from 10 s (8 atoms, 250 k-points, light settings) to 53 s (8 atoms, 686 k-points, spin-polarised) on 4 vCPUs (AMD EPYC), summing to 7.2 min.", "r²SCAN single point, 6 runs (spin-polarised): from 22 s (16 atoms, 128 k-points, light settings) to 44 s (16 atoms, 5×5×5 k-mesh, light settings) on 16 vCPUs, summing to 3.2 min.", "r²SCAN relaxation, 4 runs (spin-polarised): from 14 s (8 atoms, 288 k-points, 6 steps) to 36 s (16 atoms, 144 k-points, 5 steps) on 16 vCPUs (AMD EPYC), summing to 98 s.", "r²SCAN single point (8 atoms, 250 k-points, spin-polarised, light settings): 2.2 min on 4 vCPUs (AMD EPYC).", "r²SCAN single point with band energies (8 atoms, 686 k-points, bands at 280 k-points, spin-polarised): 39 s on 16 vCPUs (AMD EPYC).", "r²SCAN single point with density of states (8 atoms, 128 k-points, 1,024-point k-mesh for the density of states, spin-polarised): 19 s on 16 vCPUs (AMD EPYC).", "r²SCAN+SOC single point with density of states (8 atoms, 128 k-points, 1,024-point k-mesh for the density of states): 89 s on 16 vCPUs (AMD EPYC).", "Together these used 2.6 vCPU-hours."]}}